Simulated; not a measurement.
{"formula": "Cs2VAs2", "space_group": "Ibam", "property": "Bader charges", "method": {"name": "r²SCAN+rVV10, with Bader's analysis of the density", "program": "our DFT code", "known_error": "In our tests on over 100 crystals, our DFT code's and VASP's mean charges of an element differed by 0.01 e in the median, and by about 0.3 e at most, in perchlorates, where our DFT code's match a calculation with all the electrons."}, "notes": ["A Bader charge is not an oxidation state: in a salt it's usually smaller, and in an alloy it also counts how the atoms share the space.", "Our own script averages the atoms' charges, and gives any maximum of the density on a bond between two like atoms of a non-metal or metalloid to those atoms.", "The remaining notes are on the crystal's structure and ground state.", "r²SCAN+rVV10 can choose the wrong magnetic order, or give one to a crystal that really has none."], "caution": "The crystal's structure or ground state is in some doubt; see the notes after the results.", "structure": {"cell": {"a": 7.743, "b": 14.404, "c": 6.321}, "sites": [["Cs", "8j", 0.1505, 0.3455, 0], ["V", "4a", 0, 0, 0.25], ["As", "8j", 0.1668, 0.0899, 0]], "relaxed_in": "r²SCAN+rVV10", "starting_structure": "a calculated one from the Open Quantum Materials Database"}, "values": {"mean_charges_e": {"Cs": 0.73, "V": 1.14, "As": -1.3}, "mean_basin_volumes_Å3": {"Cs": 40.0, "V": 12.8, "As": 41.5}}, "ground_state": {"method": "r²SCAN+rVV10", "program": "our DFT code", "energy_above_hull_meV_per_atom": 0, "magnetic_order": "antiferromagnetic", "kind_of_order_is_decided_in_this_method": false}, "notes_on_the_results": {"notes": ["The remaining notes are on the crystal's structure and ground state.", "The magnetic order is undecided, since the lowest states are too close to rank with confidence.", "Calculated moments can open a gap as narrow as this crystal's in one that is really a metal, as r²SCAN's do in TaSe₂, though a real gap may also be wider."]}, "run_times": {"this_property": ["Our DFT code, r²SCAN+rVV10 single point with Bader charges (20 atoms, 128 k-points, spin-polarised): 73 s on 16 vCPUs (AMD EPYC)."]}}